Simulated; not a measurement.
{"formula": "Rb2Mo3O9(SeO3)", "space_group": "P6_3", "property": "band gap under pressure", "method": {"name": "r²SCAN, from cells of slightly less and more volume with the shape and atoms relaxed, at 0 K", "program": "dft", "known_error": "In our tests of r²SCAN on nine mostly stiff crystals without moments, the gap's dE/d ln V was on average 1.0 eV from the measured one and its dE/dP 7 meV per GPa, though a soft crystal's error per GPa can be many times that."}, "notes": ["The remaining notes are on the crystal's structure and ground state.", "The gap in r²SCAN is typically 20 to 30% too narrow, by our tests."], "caution": "Some of these results are doubtful; see the notes after them.", "values": {"gap_slope_with_pressure_meV_per_GPa": -8.9, "gap_slope_with_log_volume_eV": 0.33, "least_direct_gap_slope_with_log_volume_eV": 0.34, "hydrostatic_bulk_modulus_GPa": 36.8}, "structure": {"cell": {"a": 7.301, "c": 12.08}, "sites": [["Rb", "2b", "1/3", "2/3", 0], ["Rb", "2b", "1/3", "2/3", 0.3837], ["Mo", "6c", 0.1341, 0.3396, 0.6662], ["Se", "2a", 0, 0, 0.4359], ["O", "6c", 0.0868, 0.5472, 0.6193], ["O", "6c", 0.1178, 0.8723, 0.4958], ["O", "6c", 0.1223, 0.252, 0.1789], ["O", "6c", 0.2015, 0.405, 0.802]], "relaxed_in": "r²SCAN", "starting_structure": "a calculated one from the Materials Project"}, "ground_state": {"method": "r²SCAN", "program": "dft", "energy_above_hull_meV_per_atom": 0, "band_gap_eV": 2.89, "magnetic_order": "none"}, "notes_on_the_results": {"notes": ["With 2% less and more volume (steps of 0.02 in ln V), and the shape and atoms relaxed, the pressure changes by +0.79 and −0.68 GPa, which is a bulk modulus of 36.8 GPa. Each 1% of volume changes a by 0.12% and c by 0.76%.", "The r²SCAN gap changes by −7 meV when squeezed and by +7 meV when stretched, so dE/d ln V is 0.33 eV and dE/dP is −8.9 meV per GPa.", "The least direct gap changes by −6 meV when squeezed and by +7 meV when stretched, so its dE/d ln V is 0.34 eV and its dE/dP is −9.1 meV per GPa.", "A slope of under 1 eV in the volume is within the method's error, so even its sign is unsure."]}, "run_times": {"this_property": ["r²SCAN relaxation in a fixed cell, 5 runs (36 atoms, 75 k-points): from 26 s (4 steps) to 44 s (7 steps) on 16 vCPUs (AMD EPYC), summing to 2.9 min.", "r²SCAN single point with band energies, 3 runs (36 atoms, 32 k-points, bands at 30 k-points): 28 to 32 s each on 16 vCPUs (AMD EPYC), summing to 88 s.", "Together these used 70 vCPU-minutes."]}}